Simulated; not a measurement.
{"formula": "Na2YMnSe4", "space_group": "P2/m", "property": "band gap", "method": {"name": "HSE06, without phonons or spin–orbit coupling", "program": "dft", "known_error": "In our tests HSE06 and r²SCAN disagreed on which magnets are half-metals, as on Co₂MnSi and Co₂FeSi, and we have no test of one spin's gap against measurement."}, "notes": ["HSE06 exaggerates a metal's splitting of the spins, and can make a half-metal of one that really has no such gap, or no moments.", "The calculation keeps the crystal's symmetry, so it could miss a gap that needs orbitals or charges to order, or atoms to pair.", "The remaining notes are on the crystal's structure and ground state.", "Without a U, r²SCAN can turn an insulating sulfide or selenide with moments into a metal, as r²SCAN did GaV₄S₈ in our tests, though most such metals had no gap in HSE06 either.", "r²SCAN can give a metal moments that are too large, or that the real one lacks, and can choose the wrong order."], "structure": {"cell": {"a": 6.832, "b": 4.004, "c": 7.284, "beta": 108.18}, "sites": [["Na", "1a", 0, 0, 0], ["Na", "1e", 0.5, 0.5, 0], ["Y", "1f", 0, 0.5, 0.5], ["Mn", "1g", 0.5, 0, 0.5], ["Se", "2m", 0.2629, 0, 0.7233], ["Se", "2n", 0.2761, 0.5, 0.2818]], "relaxed_in": "r²SCAN", "starting_structure": "a calculated one from the Alexandria database"}, "values": {"band_gap_eV": 0.0, "gap_of_one_spin_eV": 2.67}, "ground_state": {"method": "r²SCAN", "program": "dft", "energy_above_hull_meV_per_atom": 47, "band_gap_eV": 0.0, "magnetic_order": "ferromagnetic"}, "notes_on_the_results": {"notes": ["The valence and conduction bands overlap, by at least 0.45 eV.", "It is a half-metal in HSE06: the minority spin has a gap of 2.67 eV, with the Fermi level about 0.3 eV above the gap's lower edge.", "In r²SCAN it is a half-metal too."]}, "run_times": {"this_property": ["HSE06 single point with band energies, 2 runs (8 atoms, 80 k-points, bands at 13 k-points, spin-polarised): 1.8 to 1.9 min each on 16 vCPUs (Intel Xeon).", "PBEsol+U single point, 2 runs (8 atoms, 18 k-points, spin-polarised): 16 to 18 s each on 4 vCPUs (Intel Xeon).", "PBEsol+U search for the lowest filling of the orbitals (8 atoms, 18 k-points, spin-polarised, light settings): 15 s on 4 vCPUs (Intel Xeon).", "Together these used 62 vCPU-minutes."]}}